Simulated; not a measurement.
{"formula": "Ba4GaSbO8", "space_group": "Cmmm", "property": "electric field gradients and quadrupole couplings", "method": {"name": "r²SCAN", "program": "dft", "known_error": "In our tests on 74 crystals, 83 quadrupole couplings of various elements lay typically 10% from the measured ones, and within 25% four times in five, though small ones can be far off."}, "notes": ["The gradients are for atoms at rest. Vzz is the tensor's principal value of largest size. A coupling is the size of eQVzz/h, for the isotope's tabulated quadrupole moment Q (Stone, IAEA, INDC(NDS)-0833, 2021). A site's number counts its element's sites in the structure's order.", "Spin–orbit coupling is left out, which can move the gradients at and beside Sb. In our tests it moved some heavy elements' by next to nothing, and Bi's in Bi₂Se₃ by over half.", "The remaining notes are on the crystal's structure and ground state.", "The gap in r²SCAN is typically 20 to 30% too narrow, by our tests."], "caution": "Some of these results are doubtful; see the notes after them.", "structure": {"cell": {"a": 5.8, "b": 13.136, "c": 5.794}, "sites": [["Ba", "4i", 0, 0.3535, 0], ["Ba", "4j", 0, 0.1435, 0.5], ["Ga", "2a", 0, 0, 0], ["Sb", "2c", 0.5, 0, 0.5], ["O", "4i", 0, 0.1468, 0], ["O", "4j", 0, 0.347, 0.5], ["O", "8o", 0.2566, 0, 0.2563]], "relaxed_in": "r²SCAN", "starting_structure": "a calculated one, made by putting other elements into a structure from the Materials Project or the Crystallography Open Database and relaxing it with the learned potential PET-OMat"}, "values": {"sites": {"Ba1": {"Vzz_1e21_V_per_m2": 3.06, "asymmetry": 0.85, "isotope": "137Ba", "quadrupole_coupling_size_MHz": 17.4, "highest_NQR_line_MHz": 9.71}, "Ba2": {"Vzz_1e21_V_per_m2": 2.96, "asymmetry": 0.52, "isotope": "137Ba", "quadrupole_coupling_size_MHz": 16.9, "highest_NQR_line_MHz": 8.82}, "Ga": {"Vzz_1e21_V_per_m2": -13.5, "asymmetry": 0.0, "isotope": "69Ga", "quadrupole_coupling_size_MHz": 55.9, "highest_NQR_line_MHz": 28.0}, "Sb": {"Vzz_1e21_V_per_m2": -4.12, "asymmetry": 0.04, "Vzz_axis": "along b (towards a neighbouring O)", "isotope": "121Sb", "quadrupole_coupling_size_MHz": 54.1, "highest_NQR_line_MHz": 16.2}, "O1": {"Vzz_1e21_V_per_m2": 6.19, "asymmetry": 0.01, "isotope": "17O", "quadrupole_coupling_size_MHz": 3.83, "highest_NQR_line_MHz": 1.15}, "O2": {"Vzz_1e21_V_per_m2": 7.61, "asymmetry": 0.01, "isotope": "17O", "quadrupole_coupling_size_MHz": 4.71, "highest_NQR_line_MHz": 1.41}, "O3": {"Vzz_1e21_V_per_m2": 10.0, "asymmetry": 0.13, "isotope": "17O", "quadrupole_coupling_size_MHz": 6.2, "highest_NQR_line_MHz": 1.85}}}, "ground_state": {"method": "r²SCAN", "program": "dft", "energy_above_hull_meV_per_atom": 0, "magnetic_order": "none"}, "notes_on_the_results": {"notes": ["By Löwdin's projections, Sb's p orbital along the axis of Vzz holds 0.62 electrons, and the two across it 0.60 each on average. These counts move charge from anions to cations, so they compare only between sites with like neighbours, and to about 0.03 electron. In our tests an imbalance of under 0.2 electron followed the gradient poorly.", "Where the asymmetry is near 1, Vzz's sign and axis say little."]}, "run_times": {"this_property": ["r²SCAN single point with electric field gradients (14 atoms, 200 k-points): 15 s on 4 vCPUs (AMD EPYC).", "r²SCAN single point (14 atoms, 200 k-points): 20 s on 4 vCPUs (AMD EPYC).", "Together these used 2.3 vCPU-minutes."]}}